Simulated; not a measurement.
{"formula": "CuScS2", "space_group": "P2/m", "property": "refractive index and optical absorption", "method": {"name": "r²SCAN by independent particles, moved to HSE06's gap, without excitons, local fields, phonons or spin–orbit coupling", "program": "dft", "known_error": "In our tests on 54 crystals with direct gaps over 1.2 eV, it missed the refractive index measured below the gap by 3% on average, while Abbe numbers were about a quarter too high, and absorption near the edge was often only half the measured."}, "notes": ["The onsets share the error of HSE06's gap. In our tests on 80 compounds of Cu or Ag, HSE06 missed the measured gap by 0.35 eV on average, and was usually too narrow.", "The remaining notes are on the crystal's structure and ground state.", "r²SCAN puts Cu's and Ag's filled d levels too high, so such a compound's gap is typically 0.6 to 1.1 eV too narrow, and can close."], "values": {"refractive_index_at_long_wavelengths": 2.89, "electronic_permittivity": 8.38, "refractive_index_at_589_nm": 3.41, "refractive_index_at_589_nm_by_polarisation": {"along c": 3.32, "along b": 3.38, "along a": 3.52}, "birefringence_at_long_wavelengths": 0.091, "birefringence_at_589_nm": 0.2, "abbe_number": null, "onset_of_direct_absorption_at_1_per_μm_eV": 2.24, "onset_above_band_gap_eV": 0.58, "onset_of_direct_absorption_at_10_per_μm_eV": 2.57, "direct_absorption_at_589_nm_per_μm": 0, "efficiency_of_an_ideal_solar_cell_0.5_μm_thick_by_direct_absorption_percent": 12.3}, "structure": {"cell": {"a": 6.049, "b": 3.728, "c": 6.44, "beta": 90.01}, "sites": [["Cu", "2m", 0.3839, 0, 0.3239], ["Sc", "1a", 0, 0, 0], ["Sc", "1f", 0, 0.5, 0.5], ["S", "2m", 0.238, 0, 0.667], ["S", "2n", 0.2416, 0.5, 0.165]], "relaxed_in": "r²SCAN", "starting_structure": "a calculated one from the Alexandria database"}, "ground_state": {"method": "r²SCAN", "program": "dft", "energy_above_hull_meV_per_atom": 0, "magnetic_order": "none"}, "notes_on_the_results": {"notes": ["Every transition is moved up by 0.74 eV, which makes the least direct gap 2.19 eV, as in HSE06. The band gap in HSE06 is 1.66 eV, and without phonons nothing is absorbed between the two.", "The transition across r²SCAN's least direct gap, at Γ, is weak: its Kane energy 2|p|²/m is 0.06 eV, as a mean over polarisations. The first transition at that point whose mean Kane energy is 1 eV or more lies 0.40 eV higher.", "Some polarisation reaches 1 per μm at 2.22 eV, and at 2.34 eV all of them do, a spread of 0.13 eV. The first polarisation lies at 43° from a and the last at 41° from c, 88° apart.", "Up to 9 eV, the mean ε₂, smoothed by 0.1 eV, has peaks of 11 at 2.9 eV, 11 at 4.4 eV and 7.3 at 7.8 eV.", "The mean index rises by 0.8050 from 656 to 486 nm, for an Abbe number of 3.0, which doesn't count, since the crystal absorbs at or near those wavelengths.", "Sunlight (AM1.5G) offers 23.7 mA/cm² above the band gap of 1.66 eV, of which a film 500 nm thick on a mirror, with no reflection at its front, absorbs 10.0 by direct transitions. With only the radiative loss of a perfect absorber with that gap, a film's efficiency would be 12.3%. With so indirect a gap a real film also absorbs with a phonon's help, as silicon does, and could be far more efficient."]}, "run_times": {"this_property": ["HSE06 single point with band energies (8 atoms, 108 k-points, bands at 3 k-points): 15 s on 16 vCPUs (AMD EPYC).", "r²SCAN single point with independent-particle optics (8 atoms, 216 k-points, 82 bands, k·p interpolation between the k-points): 51 s on 4 vCPUs (AMD EPYC).", "r²SCAN single point with independent-particle optics (8 atoms, 216 k-points, 1 k-point for the optics, 22 empty bands): 19 s on 4 vCPUs (AMD EPYC).", "Together these used 8.7 vCPU-minutes."]}}